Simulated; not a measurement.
{"material": "amorphous Si₀.₈Al₀.₂O₁.₉ on monolayer WSe₂", "family": "amorphous insulators on monolayer channels", "design": {"channel": "WSe2", "host": "Si", "guest": "Al", "share": 0.2, "nitrogen": 0}, "what": "one periodic stack of amorphous Si₀.₈Al₀.₂O₁.₉ and monolayer WSe₂, with two interfaces", "formula": "Al10W12H8O99Se24Si40", "method": "A stack is periodic, with one perfect trigonal prismatic sheet of 12 formula units between the two faces of a film of the insulator. The film was melted and quenched alone by the learned potential PET-MAD, with every mass set to 25 u, and four hydrogens on each face, which extra anions balance (two H₂O in an oxide). Restraints kept it within 21 Å, the anions apart, and each hydrogen on an anion near its face. That potential, with D3's dispersion, laid the sheet on the film and set the stack's height. Then r²SCAN+rVV10 relaxed its atoms for up to about eight steps at Γ, and r²SCAN at one other k-point lined up the sheet and the film's middle by the potentials at their atoms. The insulator's edges are medians over 6 cells of the glass alone, which PET-MAD quenched and r²SCAN relaxed. They are from PBE0 with 1/ε∞ of exact exchange, in one snapshot of PET-MAD's zero-point and 300 K vibrations. The sheet is cut from the 2H crystal, as r²SCAN+rVV10 relaxes that. Its edges are the free sheet's in HSE06, each moved as spin–orbit coupling moves r²SCAN's. The code is our DFT code, but for the crystal, the spin–orbit shifts and the glass's ε∞, which are VASP's.", "check_against_measurements": {"summary": "This method failed its check, against 20 barriers for holes by photoemission on MoS₂ and WS₂ of one or more layers. A change of insulator was 1.31 eV off (root mean square), where 0.5 was allowed and predicting no change gives 1.28. The values were 1.0 eV off, and the worst, one each of TiO₂ and ZnO, 2.5 eV. Three changes of channel on silica were 0.95 eV off, against 0.57. Six conduction edges by internal photoemission were from 0.4 eV too low to 1.4 eV too high. These figures are from before hydrogen was tethered to the anions in the melt. The channel's gap, which the barrier for electrons subtracts, is unchecked, as are the density, the permittivity and the bonds.", "properties": {}}, "caveats": ["The barriers rest on the dipoles of the film's faces, which the potential and the assumed amount of hydrogen set, and the standard errors leave that out. The potential feels no long-range field, and nothing keeps a film unpolarised. So a stack's barriers are for the film's middle, between faces whose own can differ by 2 eV. An insulator that is grown on a sheet may meet it quite differently, and its screening of the sheet's gap isn't included.", "A stack has a gap if r²SCAN gives it over 0.3 eV at its one k-point. The others are averaged in, and the mean is unsound if they are the majority.", "By our own rule, a cell is partly crystallised if its cations' strongest Bragg peak is over half a perfect crystal's. Glassy ones have 0.15 to 0.4 of it, and some lie between.", "The hybrid's gaps of these glasses can miss those of real films by about 2 eV either way. Silica's is 9.9 eV against a measured 8.9 (Afanas'ev and Stesmans, 2000).", "The quick quench leaves defects in some films, such as molecules of water, or silicon with under four anions."], "against_photoemission": "This very pair wasn't compared. In the check's SiO₂ on multilayer WSe₂, the insulator's conduction edge over the channel's valence edge is 0.41 eV below one group's measured value. This design may miss by another amount.", "this_stack": {"electron_barrier_ev": 2.464, "hole_barrier_ev": 4.75, "r2scan_gap_at_one_k_point_ev": 2.292}, "mean_of_all_stacks": {"electron_barrier_ev": 1.92, "hole_barrier_ev": 5.294, "percent_with_a_gap": 100.0}, "partly_crystallised": false, "strongest_bragg_peak_of_the_cations": 0.177, "closest_pair_across_without_hydrogen": {"atoms": "Se–O", "angstrom": 3.09}, "hydrogens_on_no_anion": 0, "oxygens_with_two_or_more_hydrogens": 0, "silicons_with_under_four_anions": 0, "quench_ps": 13.8, "structure_from_learned_potential": {"lattice_angstrom": [[11.424, 0.0, 0.0], [-5.712, 9.894, 0.0], [0.0, 0.0, 28.907]], "sites_fractional": [["W", 0.1638, 0.6696, 0.0503], ["Se", 0.8305, 0.3358, 0.9929], ["Se", 0.8314, 0.3381, 0.1074], ["W", 0.3302, 0.0018, 0.0502], ["Se", 0.9977, 0.67, 0.9924], ["Se", 0.9974, 0.6694, 0.1079], ["W", 0.1633, 0.1687, 0.0504], ["Se", 0.83, 0.8361, 0.9931], ["Se", 0.8307, 0.8354, 0.1083], ["W", 0.3304, 0.5031, 0.0506], ["Se", 0.9956, 0.1679, 0.9936], ["Se", 0.9978, 0.1703, 0.1078], ["W", 0.4963, 0.8352, 0.0508], ["Se", 0.1642, 0.5028, 0.9928], ["Se", 0.164, 0.5033, 0.1079], ["W", 0.4977, 0.3355, 0.0503], ["Se", 0.1635, 0.0025, 0.9927], ["Se", 0.1637, 0.0024, 0.1078], ["W", 0.664, 0.6694, 0.0505], ["Se", 0.3308, 0.3363, 0.9932], ["Se", 0.3303, 0.3356, 0.1075], ["W", 0.8307, 0.0021, 0.0512], ["Se", 0.4973, 0.6694, 0.9934], ["Se", 0.4971, 0.6692, 0.1082], ["W", 0.6641, 0.1701, 0.0508], ["Se", 0.3314, 0.8357, 0.9927], ["Se", 0.3299, 0.8358, 0.1081], ["W", 0.8312, 0.5037, 0.05], ["Se", 0.498, 0.1688, 0.9929], ["Se", 0.4966, 0.1685, 0.1078], ["W", 0.9971, 0.8356, 0.0504], ["Se", 0.6638, 0.5029, 0.9927], ["Se", 0.6641, 0.5024, 0.1077], ["W", 0.9975, 0.3367, 0.0504], ["Se", 0.6649, 0.0031, 0.9945], ["Se", 0.6632, 0.0024, 0.1082], ["O", 0.1343, 0.2857, 0.5512], ["Si", 0.8983, 0.1897, 0.4562], ["Si", 0.2496, 0.806, 0.5656], ["O", 0.8507, 0.8288, 0.3403], ["O", 0.1204, 0.2274, 0.2948], ["Si", 0.2675, 0.0702, 0.5355], ["O", 0.2961, 0.7821, 0.3216], ["O", 0.2417, 0.5231, 0.5976], ["O", 0.423, 0.711, 0.4544], ["O", 0.4886, 0.764, 0.8171], ["O", 0.8583, 0.6275, 0.4013], ["O", 0.1672, 0.6998, 0.8597], ["Si", 0.4185, 0.7757, 0.771], ["O", 0.2224, 0.1383, 0.2307], ["Si", 0.9782, 0.8668, 0.6856], ["O", 0.4999, 0.416, 0.6103], ["O", 0.2734, 0.9555, 0.5664], ["O", 0.725, 0.6285, 0.5825], ["Si", 0.2426, 0.845, 0.832], ["Si", 0.9033, 0.0693, 0.7895], ["O", 0.0667, 0.8972, 0.7334], ["O", 0.5227, 0.158, 0.4278], ["Si", 0.3521, 0.2939, 0.2349], ["O", 0.1547, 0.7221, 0.523], ["O", 0.9912, 0.999, 0.6623], ["Si", 0.8946, 0.2156, 0.241], ["O", 0.7373, 0.9941, 0.3539], ["Si", 0.742, 0.1351, 0.8568], ["Si", 0.3993, 0.0278, 0.4519], ["O", 0.9474, 0.9584, 0.8014], ["O", 0.1894, 0.0832, 0.3751], ["O", 0.0115, 0.2135, 0.813], ["O", 0.1548, 0.1965, 0.4633], ["O", 0.7632, 0.5305, 0.6919], ["O", 0.48, 0.3084, 0.207], ["O", 0.739, 0.2348, 0.3725], ["O", 0.6412, 0.5879, 0.7562], ["Al", 0.636, 0.8189, 0.8471], ["O", 0.7828, 0.3071, 0.681], ["O", 0.927, 0.1191, 0.4999], ["Si", 0.1497, 0.6978, 0.3454], ["Si", 0.1535, 0.5709, 0.7357], ["O", 0.0462, 0.4562, 0.5372], ["O", 0.1383, 0.6783, 0.7034], ["O", 0.5733, 0.2293, 0.6163], ["Si", 0.6056, 0.1948, 0.6662], ["Si", 0.731, 0.3925, 0.716], ["Si", 0.072, 0.5486, 0.84], ["O", 0.3055, 0.9411, 0.4078], ["Al", 0.9427, 0.7861, 0.3806], ["O", 0.9953, 0.3456, 0.4459], ["Si", 0.5832, 0.581, 0.6101], ["O", 0.4442, 0.7818, 0.6527], ["Si", 0.8276, 0.5445, 0.4484], ["O", 0.5481, 0.0405, 0.6733], ["Si", 0.2531, 0.3772, 0.2829], ["Si", 0.0364, 0.2789, 0.8642], ["O", 0.2814, 0.5058, 0.5072], ["O", 0.2999, 0.0616, 0.4816], ["O", 0.1911, 0.7328, 0.6143], ["O", 0.8209, 0.6989, 0.2593], ["O", 0.8826, 0.214, 0.8859], ["O", 0.0828, 0.5561, 0.7851], ["O", 0.7279, 0.8687, 0.269], ["Si", 0.0848, 0.1652, 0.5142], ["O", 0.6798, 0.7845, 0.4155], ["O", 0.2578, 0.4651, 0.4144], ["Al", 0.678, 0.9704, 0.2969], ["O", 0.824, 0.7828, 0.7052], ["O", 0.6417, 0.8393, 0.906], ["Al", 0.0838, 0.0906, 0.4171], ["O", 0.9274, 0.1201, 0.4058], ["O", 0.5276, 0.9611, 0.2856], ["Si", 0.1777, 0.4434, 0.5508], ["O", 0.3394, 0.0247, 0.3195], ["O", 0.7436, 0.157, 0.4562], ["O", 0.9421, 0.2293, 0.6495], ["O", 0.5033, 0.5558, 0.4593], ["O", 0.3871, 0.7924, 0.5589], ["O", 0.6246, 0.8188, 0.5032], ["Si", 0.5241, 0.3098, 0.5816], ["O", 0.6896, 0.4762, 0.8279], ["O", 0.1317, 0.888, 0.8193], ["O", 0.9967, 0.9599, 0.2698], ["Al", 0.8095, 0.9198, 0.3885], ["O", 0.9883, 0.3741, 0.255], ["O", 0.5748, 0.2721, 0.7086], ["O", 0.2214, 0.4909, 0.3011], ["Si", 0.3733, 0.9203, 0.2905], ["O", 0.3123, 0.6296, 0.7468], ["O", 0.1369, 0.6137, 0.3901], ["O", 0.9823, 0.5044, 0.6418], ["Si", 0.5645, 0.9045, 0.6797], ["Si", 0.7588, 0.5502, 0.5432], ["O", 0.5352, 0.8705, 0.735], ["O", 0.5112, 0.6487, 0.5845], ["Si", 0.844, 0.8371, 0.2832], ["O", 0.8053, 0.4128, 0.7641], ["O", 0.907, 0.5735, 0.5556], ["O", 0.1296, 0.2371, 0.894], ["O", 0.9127, 0.4864, 0.8509], ["Si", 0.0787, 0.114, 0.2533], ["O", 0.3497, 0.9594, 0.8685], ["O", 0.1038, 0.8188, 0.3547], ["Si", 0.2454, 0.9836, 0.365], ["O", 0.1117, 0.4427, 0.8624], ["Al", 0.1013, 0.4507, 0.4038], ["O", 0.9567, 0.9176, 0.4164], ["O", 0.6122, 0.0531, 0.8897], ["O", 0.0622, 0.4225, 0.7115], ["O", 0.2777, 0.3853, 0.2255], ["Al", 0.8468, 0.1807, 0.3538], ["Si", 0.7789, 0.4043, 0.8196], ["O", 0.6456, 0.39, 0.5451], ["O", 0.3852, 0.2102, 0.5562], ["O", 0.3047, 0.9032, 0.2399], ["O", 0.766, 0.598, 0.4894], ["O", 0.0052, 0.7637, 0.6535], ["O", 0.7302, 0.3863, 0.44], ["O", 0.9687, 0.5631, 0.4686], ["O", 0.9805, 0.1472, 0.2216], ["O", 0.7155, 0.9535, 0.6638], ["O", 0.119, 0.0563, 0.5379], ["Si", 0.5853, 0.7226, 0.4587], ["Si", 0.0728, 0.6682, 0.6529], ["Si", 0.7032, 0.6311, 0.7044], ["Si", 0.6845, 0.2356, 0.4235], ["O", 0.05, 0.5868, 0.3064], ["O", 0.5991, 0.6166, 0.6651], ["O", 0.0052, 0.355, 0.3493], ["O", 0.7589, 0.0206, 0.8236], ["O", 0.7152, 0.2435, 0.8295], ["O", 0.8834, 0.088, 0.737], ["Si", 0.0076, 0.8617, 0.7855], ["O", 0.8898, 0.7039, 0.7917], ["Si", 0.3518, 0.5403, 0.4576], ["Al", 0.4758, 0.8279, 0.5048], ["O", 0.8173, 0.1467, 0.2895], ["O", 0.4533, 0.9539, 0.4841], ["Si", 0.019, 0.5748, 0.5212], ["Si", 0.0608, 0.451, 0.3024], ["O", 0.7003, 0.715, 0.8378], ["Al", 0.8855, 0.0663, 0.676], ["Si", 0.728, 0.6232, 0.8044], ["O", 0.3258, 0.8425, 0.7876], ["Si", 0.957, 0.3662, 0.668], ["O", 0.7846, 0.1894, 0.2014], ["Al", 0.3891, 0.6793, 0.6052], ["O", 0.3807, 0.3487, 0.29], ["H", 0.5575, 0.3981, 0.2051], ["H", 0.8944, 0.6805, 0.2595], ["H", 0.2653, 0.9596, 0.2346], ["H", 0.7088, 0.2003, 0.2093], ["H", 0.521, 0.0285, 0.8789], ["H", 0.3081, 0.9879, 0.8915], ["H", 0.6121, 0.9007, 0.9156], ["H", 0.1983, 0.305, 0.9135]]}, "structure_after_r2scan": {"lattice_angstrom": [[11.424, 0.0, 0.0], [-5.712, 9.894, 0.0], [0.0, 0.0, 28.907]], "sites_fractional": [["W", 0.1239, 0.6552, 0.0516], ["Se", 0.7906, 0.3219, 0.9935], ["Se", 0.7907, 0.324, 0.1086], ["W", 0.2905, 0.9881, 0.0515], ["Se", 0.9581, 0.6563, 0.9935], ["Se", 0.9575, 0.6551, 0.1094], ["W", 0.1235, 0.1549, 0.0516], ["Se", 0.7911, 0.8221, 0.994], ["Se", 0.791, 0.8217, 0.11], ["W", 0.2911, 0.4896, 0.052], ["Se", 0.9561, 0.1539, 0.9941], ["Se", 0.9579, 0.1558, 0.1093], ["W", 0.4568, 0.8212, 0.0522], ["Se", 0.1242, 0.4884, 0.9938], ["Se", 0.1236, 0.4884, 0.1096], ["W", 0.4576, 0.3212, 0.0514], ["Se", 0.1235, 0.9883, 0.9938], ["Se", 0.124, 0.9886, 0.1095], ["W", 0.6239, 0.6564, 0.0517], ["Se", 0.2911, 0.3227, 0.9944], ["Se", 0.2909, 0.3215, 0.1092], ["W", 0.7911, 0.9881, 0.0522], ["Se", 0.4573, 0.6558, 0.9939], ["Se", 0.4573, 0.6553, 0.11], ["W", 0.6238, 0.1558, 0.0517], ["Se", 0.291, 0.8215, 0.9938], ["Se", 0.2899, 0.8216, 0.1096], ["W", 0.7914, 0.4897, 0.0511], ["Se", 0.4573, 0.1546, 0.9935], ["Se", 0.4566, 0.154, 0.1092], ["W", 0.9571, 0.8217, 0.0518], ["Se", 0.6239, 0.4896, 0.9937], ["Se", 0.6245, 0.489, 0.1088], ["W", 0.9572, 0.3217, 0.0516], ["Se", 0.6243, 0.9888, 0.9954], ["Se", 0.6238, 0.9888, 0.1098], ["O", 0.1481, 0.2906, 0.5501], ["Si", 0.9109, 0.1935, 0.4557], ["Si", 0.2555, 0.8065, 0.5659], ["O", 0.861, 0.8292, 0.3405], ["O", 0.138, 0.2315, 0.296], ["Si", 0.2786, 0.0739, 0.535], ["O", 0.3128, 0.7865, 0.324], ["O", 0.2474, 0.5251, 0.598], ["O", 0.4348, 0.7182, 0.4547], ["O", 0.4903, 0.767, 0.8176], ["O", 0.8701, 0.6313, 0.4021], ["O", 0.172, 0.7013, 0.8591], ["Si", 0.4213, 0.7769, 0.7711], ["O", 0.2417, 0.1432, 0.2321], ["Si", 0.9827, 0.8699, 0.6857], ["O", 0.5095, 0.4186, 0.6109], ["O", 0.2815, 0.9567, 0.5653], ["O", 0.7315, 0.6316, 0.582], ["Si", 0.2453, 0.8462, 0.8315], ["Si", 0.9059, 0.072, 0.7894], ["O", 0.0705, 0.9003, 0.7334], ["O", 0.5345, 0.1573, 0.4259], ["Si", 0.3708, 0.3005, 0.2344], ["O", 0.1616, 0.7211, 0.5232], ["O", 0.9954, 0.0016, 0.6621], ["Si", 0.9158, 0.221, 0.2403], ["O", 0.7541, 0.9987, 0.3531], ["Si", 0.7432, 0.1378, 0.8557], ["Si", 0.4111, 0.0311, 0.4515], ["O", 0.95, 0.9608, 0.8011], ["O", 0.2023, 0.0866, 0.3749], ["O", 0.0124, 0.2162, 0.8129], ["O", 0.1673, 0.2006, 0.4627], ["O", 0.7667, 0.533, 0.6898], ["O", 0.4975, 0.3166, 0.2063], ["O", 0.7551, 0.2386, 0.3721], ["O", 0.6446, 0.5878, 0.7551], ["Al", 0.6386, 0.8228, 0.8472], ["O", 0.7882, 0.31, 0.6812], ["O", 0.9392, 0.1229, 0.4996], ["Si", 0.1642, 0.7012, 0.3459], ["Si", 0.158, 0.5715, 0.736], ["O", 0.0507, 0.4546, 0.5382], ["O", 0.1415, 0.6791, 0.704], ["O", 0.5795, 0.2293, 0.6168], ["Si", 0.6115, 0.1971, 0.6673], ["Si", 0.7363, 0.3976, 0.7156], ["Si", 0.0761, 0.5492, 0.8404], ["O", 0.3137, 0.942, 0.4086], ["Al", 0.955, 0.7883, 0.3803], ["O", 0.0084, 0.3495, 0.4461], ["Si", 0.5897, 0.5834, 0.6097], ["O", 0.4507, 0.7855, 0.6522], ["Si", 0.8357, 0.5452, 0.4486], ["O", 0.5538, 0.0432, 0.6749], ["Si", 0.2716, 0.3808, 0.2836], ["Si", 0.0364, 0.2786, 0.8647], ["O", 0.2885, 0.5155, 0.5073], ["O", 0.3145, 0.0688, 0.4813], ["O", 0.1958, 0.7356, 0.6147], ["O", 0.842, 0.7039, 0.2609], ["O", 0.8821, 0.2161, 0.8853], ["O", 0.0869, 0.5537, 0.7852], ["O", 0.7449, 0.8737, 0.2688], ["Si", 0.0969, 0.1692, 0.5134], ["O", 0.6928, 0.7917, 0.4173], ["O", 0.2712, 0.4713, 0.4147], ["Al", 0.6951, 0.9765, 0.2958], ["O", 0.8283, 0.7853, 0.7051], ["O", 0.6477, 0.8441, 0.9058], ["Al", 0.0961, 0.0947, 0.4164], ["O", 0.9414, 0.1246, 0.4058], ["O", 0.5433, 0.9664, 0.2871], ["Si", 0.1855, 0.4466, 0.5508], ["O", 0.3548, 0.0282, 0.3204], ["O", 0.7562, 0.1611, 0.4559], ["O", 0.9456, 0.2314, 0.6489], ["O", 0.5137, 0.5624, 0.4614], ["O", 0.393, 0.7936, 0.5593], ["O", 0.6342, 0.8246, 0.5047], ["Si", 0.5331, 0.3119, 0.5824], ["O", 0.6927, 0.4788, 0.8272], ["O", 0.1338, 0.8886, 0.8192], ["O", 0.0145, 0.9647, 0.2718], ["Al", 0.8219, 0.9223, 0.3883], ["O", 0.0101, 0.3789, 0.255], ["O", 0.5805, 0.276, 0.7088], ["O", 0.2409, 0.4946, 0.3029], ["Si", 0.3884, 0.9229, 0.2919], ["O", 0.3172, 0.6307, 0.7462], ["O", 0.1473, 0.617, 0.3911], ["O", 0.987, 0.507, 0.6419], ["Si", 0.5701, 0.9067, 0.6802], ["Si", 0.7666, 0.5525, 0.5435], ["O", 0.5396, 0.8706, 0.7351], ["O", 0.5146, 0.6471, 0.5835], ["Si", 0.8606, 0.8417, 0.2833], ["O", 0.8125, 0.4219, 0.7632], ["O", 0.915, 0.577, 0.5563], ["O", 0.1237, 0.2298, 0.8942], ["O", 0.9168, 0.4904, 0.8505], ["Si", 0.0984, 0.1183, 0.2544], ["O", 0.3535, 0.9625, 0.867], ["O", 0.1165, 0.8216, 0.3543], ["Si", 0.2575, 0.9863, 0.3649], ["O", 0.114, 0.4427, 0.8632], ["Al", 0.1136, 0.4541, 0.4037], ["O", 0.9701, 0.9214, 0.4156], ["O", 0.6129, 0.0556, 0.8878], ["O", 0.0684, 0.4242, 0.7108], ["O", 0.293, 0.3894, 0.2263], ["Al", 0.8628, 0.1852, 0.3526], ["Si", 0.7837, 0.4086, 0.819], ["O", 0.6551, 0.3919, 0.5459], ["O", 0.3945, 0.2132, 0.5566], ["O", 0.3142, 0.8972, 0.242], ["O", 0.7736, 0.5987, 0.4894], ["O", 0.0098, 0.7665, 0.6537], ["O", 0.7374, 0.3875, 0.4392], ["O", 0.9746, 0.5605, 0.4695], ["O", 0.0003, 0.1503, 0.2221], ["O", 0.7203, 0.9556, 0.6636], ["O", 0.1298, 0.0594, 0.5371], ["Si", 0.5962, 0.7294, 0.4599], ["Si", 0.0771, 0.6707, 0.6534], ["Si", 0.7074, 0.6336, 0.7038], ["Si", 0.6969, 0.2379, 0.4224], ["O", 0.0693, 0.5908, 0.3065], ["O", 0.6042, 0.6219, 0.6644], ["O", 0.0212, 0.3588, 0.3493], ["O", 0.7608, 0.0229, 0.8226], ["O", 0.7197, 0.2474, 0.8273], ["O", 0.8872, 0.0907, 0.7366], ["Si", 0.0103, 0.8642, 0.7855], ["O", 0.8921, 0.7064, 0.791], ["Si", 0.3624, 0.5472, 0.4582], ["Al", 0.4853, 0.8327, 0.506], ["O", 0.8359, 0.1519, 0.2888], ["O", 0.4645, 0.9587, 0.4847], ["Si", 0.0251, 0.5742, 0.522], ["Si", 0.0806, 0.4554, 0.3024], ["O", 0.7003, 0.7173, 0.8363], ["Al", 0.8901, 0.069, 0.676], ["Si", 0.7305, 0.6255, 0.804], ["O", 0.3266, 0.8424, 0.7864], ["Si", 0.9618, 0.3683, 0.6679], ["O", 0.8079, 0.1952, 0.2004], ["Al", 0.3957, 0.6808, 0.6054], ["O", 0.3993, 0.3535, 0.2899], ["H", 0.5506, 0.3935, 0.1863], ["H", 0.9171, 0.7054, 0.2454], ["H", 0.2875, 0.9611, 0.2323], ["H", 0.7527, 0.2367, 0.2018], ["H", 0.5207, 0.0284, 0.8775], ["H", 0.316, 0.0014, 0.8876], ["H", 0.6186, 0.9049, 0.9165], ["H", 0.1945, 0.2923, 0.9144]]}, "definitions": "The barrier for holes is the channel's valence edge less the insulator's, and that for electrons is the insulator's conduction edge less the channel's. By our own rule, the glass's valence edge passes over one filled level for every 20 anions, which in oxides usually puts it 0.2 to 0.7 eV under the highest, and with nitrogen can put it further. Its conduction edge passes over up to as many empty levels that are spread over fewer than ten atoms.", "run_times": ["r²SCAN and HSE06 on the channel in our DFT code, 2 runs (3 to 12 atoms): 24 to 45 s each on 16 vCPUs (AMD EPYC, Intel Xeon).", "melt, quench and vibrations of the glass with PET-MAD, 6 runs (116 atoms): 2,184 to 2,346 s each on 4 vCPUs (AMD EPYC).", "r²SCAN relaxation of the glass in our DFT code, 6 runs (116 atoms): 107 to 225 s each on 16 vCPUs (AMD EPYC, Intel Xeon).", "levels of the glass in our DFT code, once with HSE06 and twice with dielectric-dependent PBE0, 6 runs (116 atoms): 189 to 423 s each on 16 vCPUs (AMD EPYC).", "melt and quench of the film with PET-MAD, 16 runs (157 atoms): 2,177 to 3,056 s each on 4 vCPUs (AMD EPYC).", "relaxation of the sheet on the film with PET-MAD and D3, 16 runs (193 atoms): 423 to 910 s each on 4 vCPUs (AMD EPYC).", "r²SCAN+rVV10 relaxation of the stack in our DFT code, 16 runs (193 atoms): 66 to 148 s each on 16 vCPUs (AMD EPYC, Intel Xeon)."]}